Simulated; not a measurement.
{"material": "amorphous SiO₂/largely crystalline HfO₂ with an oxide layer of 50% B and 50% Pa, at 3.6×10¹⁴ cations/cm²", "family": "thinner and thicker dipole layers between amorphous silica and largely crystalline hafnia", "design": {"dopant": "Pa", "codopant": "B", "share": 50, "cations": 4}, "added_cations_1e14_per_cm2": {"B": 1.81, "Pa": 1.81}, "method": "Learned potentials made this structure. NEP89 quenched the two films, and PET-MAD relaxed them, and then, with every mass set to 25 u, melted the middle of the stack at 5000 K, held it at 3200 K for 4.5 ps, cooled it to 1400 K in 9 ps and then to 100 K, and relaxed it. r²SCAN at 500 eV (PAW, Γ point, dipole correction) then relaxed it for up to 12 steps, towards 0.12 eV/Å. Atoms tagged 0 stayed where the potentials put them, and those tagged 2 moved as one body. The undoped stacks' and crystalline oxides' values were calculated beforehand in the DFT code, with the same PAW files. A threshold shift is the vacuum step of a blank, which is the same stack with a layer of HfO₂, less this stack's. The blank's layer has as many cations as this one. What HSE06 adds to the blank is taken from a blank with eight. No cell was tested for whether bonds still join the silica to the hafnia.", "check_against_measurements": "At this dose the method failed its check. With La, Al and Y, mean shifts from the blank were 0.165 V off, where predicting no shift gives 0.166, though the three came out in the measured order. From the stack with no layer, which wasn't the check's zero, they were 0.05 V off. The measured values were interpolated or scaled from other doses, and the other elements and quantities are unchecked at this one. No measured shift was compared for B. No measured shift was compared for Pa.", "limits": "There is no silicon channel, gate metal or fixed charge, and the layer was put at the interface by hand. The potentials have no explicit long-range electrostatics. PET-MAD's energies favour large dipoles more than r²SCAN's do, so it probably exaggerates differences between layers. The slab's free faces can set its gap. The melt's height is fixed by an assumed volume for each oxide, which the added thickness mostly repeats.", "note": "This is one small glass. Its step scatters from glass to glass by 0.6 to 1.2 V, depending on the layer, so only the mean of many is a prediction. A state's shares are as the DFT code divides it among the atoms, and another division would give other shares.", "zero_of_the_shifts": "The blank only adds HfO₂ to HfO₂, which should shift nothing, yet its vacuum step lies 0.21 ± 0.05 V from that of the stack with no layer, for an unknown cause. So the zero of these shifts is unsure by about that much, and those from the blank were mostly more negative than the measured ones.", "threshold_shift_of_all_cells_V": {"mean": -0.231, "standard_error": 0.065, "cells": 126, "mean_from_the_stack_with_no_layer": -0.014}, "r2SCAN": {"vacuum_step_hafnia_less_silica_eV": -1.461, "slab_gap_eV": 2.605, "highest_filled_state_shares": {"O": 0.95, "Si": 0.02, "Hf": 0.03, "B": 0.0, "Pa": 0.0}, "lowest_empty_state_shares": {"O": 0.08, "Si": 0.0, "Hf": 0.0, "B": 0.0, "Pa": 0.91}, "threshold_shift_V": -0.53, "largest_force_left_eV_per_angstrom": 2.379, "dopants": {"B": {"effective_coordination_number": 2.98, "oxygen_bond_angstrom": 1.374, "share_of_its_oxygens_on_Si": 0.33, "share_of_its_oxygens_on_Hf": 0.5}, "Pa": {"effective_coordination_number": 4.8, "oxygen_bond_angstrom": 2.14, "share_of_its_oxygens_on_Si": 0.33, "share_of_its_oxygens_on_Hf": 0.56}}, "Si_O_Si_bridges": 43, "oxygens_on_one_Si": 10, "O_O_bonds": 0}, "structure_from_the_learned_potentials": {"cell_angstrom": [10.5, 10.5, 28.0], "elements": "O O O Si O O O Si Si Si O O O O Si O O O O O O O O O O Si Si O O O Si Si O Si O O Si O O O Si Si Si O Si O O Si O O O O O O O O Si O Si O O Si Si O Si O Si Si O Si O O O Hf O O Hf O O Hf O O O Hf O O Hf Hf Hf O O Hf Hf O O O Hf Hf O O O O O O O Hf O Hf Hf Hf O O O O O O O Hf O O Hf O O Hf O Hf O O O Hf Hf O Hf O O O O O O O O Hf Hf O O B O Pa O O Pa O O O B O", "tags": "100111011010110110000010100110101110001000001010011100100010110000110111221221111112122221112211212222122111121212221111221121111111212112222121111111111111", "positions_angstrom": [[6.623, 1.492, 11.776], [8.244, 7.063, 5.139], [1.873, 1.411, 6.958], [2.677, 5.251, 11.224], [1.285, 5.174, 11.975], [2.49, 6.364, 10.09], [1.326, 9.439, 7.227], [7.083, 5.942, 11.019], [9.71, 2.575, 9.585], [7.905, 9.722, 8.434], [3.254, 1.236, 17.055], [9.821, 8.393, 6.417], [9.022, 0.155, 11.751], [2.509, 1.353, 14.209], [4.308, 3.884, 6.347], [1.199, 9.991, 11.69], [5.548, 3.203, 10.041], [9.495, 9.501, 8.764], [7.973, 9.884, 5.223], [5.726, 4.216, 5.624], [7.394, 2.097, 5.491], [3.8, 10.243, 7.452], [0.304, 1.284, 13.298], [7.485, 3.846, 7.54], [7.476, 5.839, 9.437], [7.238, 3.66, 5.927], [0.405, 1.994, 6.707], [0.253, 1.846, 10.639], [6.996, 4.328, 11.647], [1.698, 5.361, 7.694], [4.608, 7.173, 12.189], [2.68, 9.256, 8.075], [3.085, 3.924, 10.378], [2.757, 9.681, 11.248], [8.274, 1.925, 9.928], [7.784, 0.582, 7.553], [1.443, 4.853, 6.163], [3.001, 4.612, 5.653], [5.592, 2.38, 18.866], [8.394, 4.509, 5.149], [8.338, 4.94, 8.398], [3.43, 1.327, 7.347], [1.965, 6.646, 8.633], [0.536, 7.417, 8.69], [7.773, 0.724, 10.871], [4.382, 4.26, 7.951], [9.426, 4.165, 9.375], [0.031, 8.687, 7.82], [7.431, 8.528, 7.395], [2.597, 9.648, 9.639], [3.502, 8.314, 11.786], [5.698, 6.804, 11.02], [0.649, 3.451, 6.07], [0.347, 5.81, 5.36], [7.208, 10.024, 9.884], [4.195, 2.248, 6.26], [9.213, 5.822, 5.675], [9.158, 5.789, 7.302], [5.017, 3.9, 14.182], [9.852, 1.128, 5.827], [3.78, 5.764, 12.292], [0.081, 0.684, 11.808], [8.248, 0.815, 5.999], [3.086, 7.684, 8.014], [8.273, 8.459, 5.98], [10.147, 2.132, 8.102], [0.386, 4.354, 13.013], [4.151, 3.378, 9.293], [3.798, 1.894, 8.82], [6.018, 3.01, 11.547], [9.58, 3.828, 12.269], [8.063, 6.47, 12.16], [9.14, 1.066, 20.586], [5.217, 9.903, 21.286], [4.026, 4.781, 15.082], [3.943, 2.76, 22.484], [5.416, 6.224, 20.974], [5.422, 7.526, 13.556], [9.496, 7.842, 20.101], [2.296, 4.346, 18.964], [5.556, 9.54, 19.193], [8.131, 6.488, 14.943], [1.25, 2.618, 18.971], [2.836, 7.786, 22.23], [8.849, 10.46, 15.789], [1.048, 4.436, 20.791], [5.31, 2.69, 20.944], [7.77, 1.024, 22.122], [0.379, 6.432, 20.774], [6.319, 4.796, 14.134], [3.618, 4.073, 17.528], [9.862, 6.092, 16.079], [2.596, 4.439, 22.093], [3.397, 9.741, 22.679], [8.941, 3.914, 20.2], [7.12, 6.987, 19.912], [10.478, 2.634, 21.051], [1.397, 0.943, 17.643], [6.016, 8.172, 21.775], [6.865, 6.011, 22.471], [3.802, 4.343, 20.448], [6.331, 4.409, 20.567], [4.839, 3.156, 12.679], [8.73, 9.544, 22.084], [1.142, 8.381, 21.321], [8.134, 4.193, 18.219], [3.939, 7.352, 16.609], [9.062, 2.058, 15.939], [4.811, 5.548, 16.819], [7.991, 7.645, 21.645], [3.481, 9.385, 14.751], [9.139, 2.693, 22.603], [6.376, 10.018, 14.088], [1.465, 2.769, 22.656], [1.567, 6.195, 22.535], [1.12, 0.777, 21.115], [2.671, 9.194, 17.888], [8.017, 7.874, 18.323], [0.326, 10.24, 18.74], [0.631, 9.7, 16.108], [10.228, 9.874, 20.522], [3.87, 7.813, 20.572], [5.982, 0.661, 16.83], [4.818, 2.302, 17.033], [6.154, 0.08, 22.861], [6.92, 0.675, 18.528], [8.202, 2.156, 17.825], [10.203, 5.287, 14.183], [9.223, 8.248, 16.472], [2.272, 8.445, 16.086], [8.212, 4.77, 13.481], [1.146, 6.834, 16.014], [7.902, 4.337, 21.969], [0.467, 1.9, 16.241], [6.433, 0.962, 20.557], [9.435, 4.121, 16.69], [1.435, 6.099, 19.029], [6.664, 2.776, 22.452], [9.295, 6.069, 21.981], [3.82, 0.964, 20.608], [4.021, 6.052, 22.493], [4.278, 8.205, 18.497], [2.696, 1.16, 22.254], [5.144, 2.45, 14.993], [6.431, 4.439, 17.196], [1.383, 1.98, 13.792], [8.289, 2.972, 14.451], [4.375, 0.514, 13.912], [1.402, 3.331, 13.751], [4.793, 6.258, 18.811], [7.0, 8.258, 14.824], [8.25, 9.736, 18.871], [8.927, 6.101, 17.977], [6.495, 7.828, 16.934], [9.771, 9.516, 16.14], [3.723, 0.33, 11.867]]}, "structure_after_r2SCAN": {"cell_angstrom": [10.5, 10.5, 28.0], "elements": "O O O Si O O O Si Si Si O O O O Si O O O O O O O O O O Si Si O O O Si Si O Si O O Si O O O Si Si Si O Si O O Si O O O O O O O O Si O Si O O Si Si O Si O Si Si O Si O O O Hf O O Hf O O Hf O O O Hf O O Hf Hf Hf O O Hf Hf O O O Hf Hf O O O O O O O Hf O Hf Hf Hf O O O O O O O Hf O O Hf O O Hf O Hf O O O Hf Hf O Hf O O O O O O O O Hf Hf O O B O Pa O O Pa O O O B O", "tags": "100111011010110110000010100110101110001000001010011100100010110000110111221221111112122221112211212222122111121212221111221121111111212112222121111111111111", "positions_angstrom": [[6.571, 1.456, 11.69], [8.244, 7.063, 5.139], [1.873, 1.411, 6.958], [2.495, 5.155, 11.186], [1.103, 5.175, 11.956], [2.431, 6.313, 10.09], [1.326, 9.439, 7.227], [6.961, 5.907, 11.02], [9.72, 2.578, 9.583], [7.905, 9.722, 8.434], [2.152, 2.304, 17.659], [9.821, 8.393, 6.417], [9.006, 0.204, 11.769], [2.423, 1.461, 14.756], [4.308, 3.884, 6.347], [1.068, 9.864, 11.565], [5.477, 3.269, 10.05], [9.495, 9.501, 8.764], [7.973, 9.884, 5.223], [5.726, 4.216, 5.624], [7.394, 2.097, 5.491], [3.8, 10.243, 7.452], [0.494, 1.126, 13.282], [7.485, 3.846, 7.54], [7.506, 5.838, 9.484], [7.238, 3.66, 5.927], [0.405, 1.994, 6.707], [0.259, 1.837, 10.639], [6.952, 4.299, 11.633], [1.698, 5.361, 7.694], [4.392, 7.044, 12.042], [2.68, 9.256, 8.075], [2.934, 3.851, 10.329], [2.674, 9.671, 11.246], [8.279, 1.926, 9.901], [7.784, 0.582, 7.553], [1.443, 4.853, 6.163], [3.001, 4.612, 5.653], [4.728, 2.282, 18.48], [8.394, 4.509, 5.149], [8.338, 4.94, 8.398], [3.43, 1.327, 7.347], [1.965, 6.646, 8.633], [0.536, 7.417, 8.69], [7.769, 0.735, 10.843], [4.382, 4.26, 7.951], [9.438, 4.168, 9.364], [0.031, 8.687, 7.82], [7.431, 8.528, 7.395], [2.622, 9.707, 9.626], [3.399, 8.253, 11.655], [5.525, 6.672, 10.911], [0.649, 3.451, 6.07], [0.347, 5.81, 5.36], [7.215, 10.008, 9.886], [4.195, 2.248, 6.26], [9.213, 5.822, 5.675], [9.158, 5.789, 7.302], [5.02, 3.79, 14.153], [9.852, 1.128, 5.827], [3.606, 5.639, 12.25], [0.093, 0.654, 11.781], [8.248, 0.815, 5.999], [3.086, 7.684, 8.014], [8.273, 8.459, 5.98], [10.147, 2.132, 8.102], [0.306, 4.224, 12.987], [4.087, 3.385, 9.286], [3.798, 1.894, 8.82], [5.974, 2.964, 11.526], [9.505, 3.734, 12.205], [7.76, 6.522, 12.297], [8.257, 0.892, 20.256], [4.334, 9.729, 20.957], [3.814, 4.417, 15.057], [3.06, 2.586, 22.155], [4.533, 6.05, 20.644], [5.141, 7.3, 13.45], [8.649, 7.733, 19.739], [1.459, 3.947, 18.561], [4.47, 9.443, 18.83], [8.135, 6.263, 14.808], [-0.028, 2.44, 18.801], [1.953, 7.612, 21.901], [8.121, 10.181, 15.538], [0.165, 4.262, 20.462], [4.427, 2.516, 20.614], [6.887, 0.85, 21.793], [-0.505, 6.258, 20.444], [6.179, 4.871, 14.166], [2.916, 4.575, 17.298], [9.54, 5.869, 16.157], [1.713, 4.265, 21.764], [2.514, 9.567, 22.35], [8.035, 3.71, 19.897], [6.348, 6.777, 19.625], [9.594, 2.46, 20.721], [0.595, 0.875, 17.528], [5.132, 7.998, 21.446], [5.982, 5.837, 22.142], [2.919, 4.169, 20.119], [5.447, 4.235, 20.238], [4.815, 3.109, 12.659], [7.847, 9.37, 21.755], [0.258, 8.207, 20.992], [7.39, 3.919, 17.921], [3.168, 7.499, 16.418], [8.338, 1.804, 15.646], [4.364, 5.853, 16.559], [7.108, 7.471, 21.316], [2.965, 9.282, 14.315], [8.256, 2.519, 22.274], [6.011, 9.674, 13.974], [0.582, 2.595, 22.327], [0.683, 6.021, 22.206], [0.237, 0.603, 20.786], [1.92, 9.581, 17.366], [7.245, 7.634, 18.023], [-0.613, 10.052, 18.379], [-0.106, 9.551, 15.632], [9.344, 9.7, 20.193], [2.986, 7.639, 20.243], [4.523, 0.492, 16.398], [3.918, 2.832, 16.71], [5.27, -0.094, 22.532], [5.718, 0.501, 18.029], [7.178, 1.885, 17.347], [10.079, 4.898, 14.294], [8.672, 8.062, 16.435], [1.629, 8.57, 15.602], [8.108, 4.571, 13.478], [0.647, 6.905, 15.732], [7.019, 4.163, 21.64], [-0.271, 1.666, 15.996], [5.55, 0.788, 20.228], [8.704, 3.841, 16.41], [0.556, 5.76, 18.594], [5.78, 2.602, 22.123], [8.412, 5.895, 21.652], [2.936, 0.79, 20.279], [3.138, 5.878, 22.164], [3.129, 8.188, 18.288], [1.812, 0.986, 21.925], [5.197, 2.386, 15.0], [5.651, 4.357, 17.104], [1.426, 1.92, 13.886], [7.807, 2.654, 14.02], [4.21, 0.384, 14.141], [1.46, 3.243, 13.567], [4.179, 6.444, 18.496], [6.889, 7.889, 14.389], [7.058, 9.538, 18.341], [8.243, 5.82, 17.819], [6.006, 7.279, 16.335], [9.1, 9.314, 15.944], [3.507, 0.308, 12.051]]}, "run_times": ["melt and quench of 2 cells with the learned potential PET-MAD, 64 runs (156 atoms): 2,902 to 4,770 s each on 4 vCPUs (AMD EPYC).", "r²SCAN relaxation, 127 runs (156 atoms): 248 to 3,036 s each on 16 vCPUs (AMD EPYC, Intel Xeon).", "HSE06 single point, 4 runs (156 atoms): 382 to 562 s each on 16 vCPUs (AMD EPYC)."]}